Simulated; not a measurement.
{"formula": "La2NiMnO6", "space_group": "P2_1/c", "property": "surface energy and band edges", "of": {"face": "(1 0 -1)", "termination": "O, with O at 0.10 Å and O at 0.92 Å beneath it as cut"}, "method": {"name": "r²SCAN+U (U = 2.4 eV on Ni and 1.7 eV on Mn) on a slab, with HSE06 for the band edges that are marked so", "program": "dft", "known_error": "Magnets with a gap are untested, and on ten faces of other crystals ionisation energies were on average 0.8 eV too low in r²SCAN and 0.4 eV off in HSE06, and up to 1.7 and 1.1 too low. No slab in those tests had a U."}, "notes": ["The slab was started in the crystal's magnetic order, and no other was tried at the face.", "The band edges are the crystal's own, and leave out the face's states in the gap.", "The moments are sizes, for each element's outermost atoms, however deep those lie. Each is within a sphere whose radius is about 0.4 of its atom's shortest bond, so a change in that bond at the face changes the value by that alone.", "The cut parts a slightly buckled plane of atoms, and a face that ends in the whole plane can have very different values.", "The cut breaks 14.2 La–O (2.42 to 2.62 Å), 4.7 Mn–O (1.91 Å) and 4.7 Ni–O (2.04 Å) bonds per nm², for the two new faces together.", "With a U, the d or f electrons at a face may have several states, and no other was sought.", "The slab is bare and stoichiometric. A learned potential (PET-OMat) chose its cut and starting positions, from which r²SCAN+U relaxed it, with its middle held. A reconstruction may have been missed.", "The remaining notes are on the crystal's structure and ground state.", "In our tests on oxides, the gap in r²SCAN with a U missed measured ones by 0.5 eV on average, and was about as often too wide as too narrow.", "r²SCAN+U can choose the wrong magnetic order, or give one to a crystal that really has none."], "caution": "Some of these results are doubtful; see the notes after them.", "values": {"surface_energy_J_per_m2": 1.48, "ionisation_energy_eV": 5.88, "electron_affinity_eV": 4.1, "ionisation_energy_hse06_eV": 6.4, "electron_affinity_hse06_eV": 3.71, "gap_at_face_eV": 1.31, "empty_surface_states_below_conduction_bottom_eV": 0.48, "tensile_surface_stress_averaged_over_directions_N_per_m": 1.1, "outer_atoms_move_out_from_slab_middle_A": {"O": -0.29}, "moment_within_spheres_of_topmost_atoms_μB": {"Mn": 2.62, "Ni": 1.62}, "their_moment_within_spheres_in_the_crystal_μB": {"Mn": 2.73, "Ni": 1.64}}, "structure": {"cell": {"a": 5.51, "b": 5.472, "c": 9.492, "beta": 125.33}, "sites": [["La", "4e", 0.2546, 0.0223, 0.7498], ["Ni", "2a", 0, 0, 0], ["Mn", "2d", 0.5, 0, 0.5], ["O", "4e", 0.1911, 0.0081, 0.2585], ["O", "4e", 0.2708, 0.7181, 0.036], ["O", "4e", 0.3199, 0.2324, 0.0362]], "relaxed_in": "r²SCAN+U (U = 2.4 eV on Ni and 1.7 eV on Mn)", "starting_structure": "a calculated one from the Materials Project", "slab": {"atoms": 60, "thickness_A": 16.5, "surface_cell": {"a": 5.47, "b": 7.74, "gamma": 90.0}}}, "ground_state": {"method": "r²SCAN+U", "program": "dft", "energy_above_hull_meV_per_atom": 0, "magnetic_order": "ferromagnetic"}, "notes_on_the_results": {"notes": ["The surface stress isn't converged with thickness: a thinner slab gives 0.8 N/m."]}, "run_times": {"this_property": ["The learned potential PET-OMat, first guess at the structure, which DFT may not use (20 atoms): 8 s on 4 vCPUs (AMD EPYC).", "The learned potential PET-OMat, screening and relaxations of candidate slabs, 3 runs (at most 96 atoms): from 63 s (1 face) to 6.2 min (14 faces) on 16 vCPUs, summing to 8.3 min.", "r²SCAN+U relaxation in a fixed cell, 6 runs (spin-polarised, cell with vacuum): from 38 s (40 atoms, 9 k-points, 6 steps) to 3.2 min (120 atoms, 6 k-points, 5 steps) on 16 vCPUs, summing to 8.6 min.", "r²SCAN+U single point, 11 runs (spin-polarised): from 10 s (20 atoms, 60 k-points) to 1.9 min (60 atoms, 12 k-points, cell with vacuum) on 16 vCPUs, summing to 8.3 min.", "r²SCAN+U single point (20 atoms, 54 k-points, spin-polarised): 26 s on 4 vCPUs (AMD EPYC).", "r²SCAN+U single point with band energies, 3 runs (spin-polarised, cell with vacuum): from 1.8 min (60 atoms, 12 k-points, bands at 22 k-points) to 3.1 min (120 atoms, 6 k-points, bands at 17 k-points) on 16 vCPUs (AMD EPYC), summing to 6.9 min.", "r²SCAN+U single point with band energies (20 atoms, 32 k-points, bands at 1 k-point, spin-polarised): 19 s on 4 vCPUs (AMD EPYC).", "HSE06 single point with band energies (20 atoms, 32 k-points, bands at 3 k-points, spin-polarised): 54 s on 16 vCPUs (AMD EPYC).", "HSE06 single point, 3 runs (spin-polarised, cell with vacuum): from 3.6 min (40 atoms, 6 k-points) to 6.1 min (80 atoms, 4 k-points) on 16 vCPUs, summing to 15 min.", "Together these used 13 vCPU-hours.", "These runs were for 3 cuts of its faces together."]}}